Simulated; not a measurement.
{"formula": "Pd3Zn4", "space_group": "R-3m", "property": "orbital make-up of the electronic states", "method": {"name": "r²SCAN, with Löwdin's projections of the states", "program": "our DFT code", "known_error": "In our tests on 61 crystals, our DFT code and VASP agreed within 0.05 eV on a centre and 1 point on a share nine times in ten, but another choice of orbitals often changes a share by 10 to 60% of itself, and typically moves a centre by 0.1 eV, or by 0.3 for an early metal's d and 0.7 for a metal's p."}, "notes": ["Our DFT code projects the states on free atoms' orbitals, made orthogonal by Löwdin's method, and our own script averages over energy, so counts and shares are approximate.", "A shell's centre is the mean energy of the middle 80% of its filled states, over all its element's atoms, and its marks are the means around their 10% and 90% points. Its count includes its share of the bonds, so a formally empty shell has one too.", "In our tests against measurement (in arXiv:1505.05245 and arXiv:2007.11150), r²SCAN put the d states of Zn and Cd 1.6 to 3.2 eV too high.", "Energies are from the Fermi level, and states are counted down to −12 eV, or −17 for Zn 3d. A shell may have gaps between its marks, so its centre is a mean and needn't be a level. Weight in a distant band can pull a mark far out, and the centre too.", "Densities of states are of both spins, and are converged to about 5%, except beside narrow peaks and in dips. Those at the Fermi level are averaged over about 0.1 eV, so beside a steep edge they take in its tail."], "caution": "Some of these results are doubtful; see the notes after them.", "structure": {"cell": {"a": 4.258, "c": 20.289}, "sites": [["Pd", "3a", 0, 0, 0], ["Pd", "6c", 0, 0, 0.2537], ["Zn", "6c", 0, 0, 0.1294], ["Zn", "6c", 0, 0, 0.3842]], "relaxed_in": "r²SCAN", "starting_structure": "a calculated one from the Alexandria database"}, "values": {"filled_shells": {"Pd 4d": {"electrons_per_atom": 9.6, "centre_eV": -3.27, "lower_mark_eV": -5.5, "upper_mark_eV": -1.9}, "Zn 3d": {"electrons_per_atom": 10.0, "centre_eV": -7.31, "lower_mark_eV": -7.7, "upper_mark_eV": -6.6}}, "states_at_the_fermi_level_per_eV_per_atom": 0.39, "mean_states_per_eV_per_atom_in_ranges_from_the_fermi_level": {"−1.5 to 0 eV": 0.28, "−0.3 to 0 eV": 0.36, "0 to 0.3 eV": 0.37, "0 to 1.5 eV": 0.28}, "shares_at_the_fermi_level_percent": {"Pd 4d": 21, "Zn 3d": 1, "the rest": 77}, "states_at_the_fermi_level_per_eV_per_atom_of_its_element": {"Pd 4d": 0.19, "Zn 3d": 0.009}}, "ground_state": {"method": "r²SCAN", "program": "our DFT code", "energy_above_hull_meV_per_atom": 88, "magnetic_order": "none"}, "notes_on_the_results": {"notes": ["Within 1.5 eV of the Fermi level the density of states, per eV and atom and averaged over about 0.1 eV, is highest (0.40) at −0.45 eV. Within 1.5 eV of the Fermi level it is lowest (0.17) at −1.20 eV.", "The rest of the states lies in shells that aren't named, such as most elements' outer s, or in no orbital, as between the atoms. At the Fermi level it is so large that the named shells are a poor description. Most metals' empty p shells aren't projected on, so their neighbours' counts and shares take in part of that weight.", "The remaining notes are on the crystal's structure and ground state.", "Another structure of this formula, one from Alexandria in space group Immm, lies 73 meV per atom below the crystal."]}, "run_times": {"this_property": ["Our DFT code, r²SCAN single point with density of states (7 atoms, 10×10×10 k-mesh, 18×18×18 k-mesh for the density of states): 13 s on 16 vCPUs (AMD EPYC)."]}}